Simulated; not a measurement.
{"formula": "Rb2Pt3S4", "space_group": "Fmmm", "property": "lattice thermal conductivity", "of": {"temperature_K": 600}, "method": {"name": "the phonons' Boltzmann equation with three-phonon, four-phonon and isotope scattering, and wave-like tunnelling between branches, on forces from r²SCAN+rVV10", "program": "The DFT code, phono3py 4.13 and FourPhonon 1.3, with our own scripts for the force constants", "known_error": "In our test of r²SCAN near 300 K on 44 crystals that are bonded in three dimensions, it lay typically 13% above single crystals' measured values and 50% above polycrystals', and one in ten was off by a factor of 2."}, "notes": ["The conductivity is a mean over directions, for the perfect lattice as it is at 0 K, whether or not that survives to this temperature.", "The force constants were fitted to the forces in 132 randomly displaced supercells, with Born charges found by perturbation theory with r²SCAN.", "The strongest bonds set the cubic forces' share, which says little of a loosely held atom.", "The carriers' medians are weighted by the heat that each mode carries, and that of the free path needn't be the product of the other two. These medians follow whichever modes still carry the heat, so more scattering can raise them.", "The carriers' speed along a direction is only its part that way, and the figures that name no direction are of the mean.", "Branches are counted from the lowest at each wavevector.", "The phonons' mesh has 1,100 wavevectors, and a listed mode's share of the heat is that of all its equivalent wavevectors together. The modes nearest Γ also stand for the longer waves that the mesh misses, so their shares, and those of the lowest frequencies, depend on the mesh. The four-phonon rates are sampled at random, so the lifetime and share of a mode that is scattered mostly that way can be far off.", "Tunnelling between branches is in the conductivity, and is left out of the shares of the heat and of the medians.", "An element's sites are numbered in the order in which the structure lists them.", "Wavevectors q are in the reciprocal axes of the conventional cell.", "The values leave out spin–orbit coupling.", "The remaining notes are on the crystal's structure and ground state.", "The gap in r²SCAN+rVV10 is typically 20 to 30% too narrow, by our tests."], "structure": {"cell": {"a": 6.344, "b": 10.894, "c": 12.715}, "sites": [["Rb", "8i", 0, 0, 0.3479], ["Pt", "4a", 0, 0, 0], ["Pt", "8e", 0.25, 0.25, 0], ["S", "16m", 0, 0.1671, 0.1172]], "relaxed_in": "r²SCAN+rVV10", "starting_structure": "a measured one from the Crystallography Open Database"}, "values": {"conductivity_W_per_m_K": 1.2, "conductivity_by_axis_W_per_m_K": {"a": 1.7, "b": 1.5, "c": 0.31}, "isotopically_pure_conductivity_W_per_m_K": 1.2, "conductivity_in_100_nm_grains_W_per_m_K": 1.1, "conductivity_by_axis_within_one_100_nm_grain_W_per_m_K": {"a": 1.6, "b": 1.3, "c": 0.27}, "frequency_below_which_heat_is_carried_in_100_nm_grains_cm-1": {"50%": 63, "90%": 161}, "percent_of_heat_by_the_lowest_three_branches_in_100_nm_grains": 48, "lattice_thermal_diffusivity_mm2_per_s": 0.7, "isochoric_heat_capacity_MJ_per_m3_K": 1.66, "heat_carriers": {"median_free_path_nm": 5.2, "median_speed_km_per_s": 1.5, "median_lifetime_ps": 3.5, "percent_of_heat_capacity_that_carries_half_the_heat": 5.1}, "heat_carriers_along_the_best_direction": {"median_speed_km_per_s": 1.3, "median_lifetime_ps": 3.6, "percent_of_heat_capacity_that_carries_half_the_heat": 3.4}, "heat_carriers_along_the_worst_direction": {"median_speed_km_per_s": 0.85, "median_lifetime_ps": 6.3, "percent_of_heat_capacity_that_carries_half_the_heat": 0.4}, "frequency_below_which_heat_is_carried_cm-1": {"50%": 49, "90%": 158}, "percent_of_heat_by_frequency_cm-1": {"0 to 50": 51, "50 to 100": 21, "100 to 150": 16, "150 to 200": 5, "200 to 250": 0, "250 to 300": 2, "over 300": 5}, "percent_of_heat_by_branch": {"1": 14, "2": 17, "3": 21, "4": 1, "5": 1, "6": 1, "7 to 27": 46}, "modes_that_carry_the_most_heat": [{"branch": 3, "at": "q = (1/11, 0, 0)", "equivalent_wavevectors": 2, "frequency_cm-1": 16, "speed_km_per_s": 3.2, "lifetime_ps": 31, "percent_of_heat": 1.8}, {"branch": 3, "at": "q = (1/11, 1/5, 0)", "equivalent_wavevectors": 4, "frequency_cm-1": 25, "speed_km_per_s": 3.2, "lifetime_ps": 15, "percent_of_heat": 1.7}, {"branch": 3, "at": "q = (0, 1/5, 0)", "equivalent_wavevectors": 2, "frequency_cm-1": 21, "speed_km_per_s": 3.3, "lifetime_ps": 19, "percent_of_heat": 1.6}, {"branch": 3, "at": "q = (1/11, 0, 1/5)", "equivalent_wavevectors": 4, "frequency_cm-1": 17, "speed_km_per_s": 2.8, "lifetime_ps": 14, "percent_of_heat": 1.1}, {"branch": 3, "at": "q = (1/11, 1/5, 1/5)", "equivalent_wavevectors": 8, "frequency_cm-1": 27, "speed_km_per_s": 3.0, "lifetime_ps": 6.2, "percent_of_heat": 1.1}, {"branch": 3, "at": "q = (0, 1/5, 1/5)", "equivalent_wavevectors": 4, "frequency_cm-1": 24, "speed_km_per_s": 3.0, "lifetime_ps": 7.8, "percent_of_heat": 0.8}, {"branch": 3, "at": "q = (2/11, 1/5, 1/5)", "equivalent_wavevectors": 8, "frequency_cm-1": 37, "speed_km_per_s": 3.0, "lifetime_ps": 5.2, "percent_of_heat": 0.7}, {"branch": 3, "at": "q = (1/11, 2/5, 1/5)", "equivalent_wavevectors": 8, "frequency_cm-1": 43, "speed_km_per_s": 2.8, "lifetime_ps": 5.6, "percent_of_heat": 0.7}], "heat_capacity_weighted_anharmonic_linewidth_percent_of_frequency": 3.9, "that_linewidth_without_four_phonon_scattering_percent": 2.0, "cubic_forces_at_classical_thermal_displacements_percent_of_harmonic": 29, "four_phonon_percent_of_heat_carrying_phonons_scattering": 26, "tunnelling_percent_of_conductivity": 12}, "ground_state": {"method": "r²SCAN+rVV10", "program": "dft", "energy_above_hull_meV_per_atom": 16, "magnetic_order": "none"}, "notes_on_the_results": {"notes": ["The conductivity would be 43% higher without four-phonon scattering, and 1% lower in the relaxation-time approximation.", "Our own correction for the longest sound waves, which phono3py's mesh samples poorly, gives 5% of the conductivity.", "The grains' walls are taken to scatter every phonon. The conductivity in grains includes 0.14 W/(m K) of tunnelling, which was calculated again with the walls' scattering added to the modes' widths. The values by axis within one grain include tunnelling.", "Tunnelling isn't calculated again for the mean values without four-phonon scattering and with one isotope of each element, but is held at 0.14 W/(m K).", "By the fitted force constants, the lowest optical mode at Γ is 58 cm⁻¹, moving the atoms mostly along b, with 100% of its kinetic energy on Rb; and the lowest mode of the waves that double the cell, at the zone-boundary point q = (0, 0, 1), is 18 cm⁻¹, moving the atoms mostly along a, with 75% of its kinetic energy on Pt (51% on Pt2 and 25% on Pt1) and 16% on S. Under 40 cm⁻¹ the fit can be off by tens of cm⁻¹, and can hide a weak instability. A mode can be low because its atoms are heavy, so these shares needn't show which atom is held most loosely.", "A separate calculation of its harmonic spectrum, by frozen waves, found no imaginary mode at its own wavevectors."]}, "run_times": {"this_property": ["Drawing of randomly displaced supercells: 1 s on 4 vCPUs (Intel Xeon).", "r²SCAN+rVV10 single point, 126 runs: from 6 s (27 atoms, 12 k-points) to 18 s (45 atoms, 12 k-points) on 16 vCPUs (AMD EPYC), summing to 22 min.", "r²SCAN+rVV10 single point, 10 runs (27 atoms, 9 k-points): 16 to 21 s each on 4 vCPUs (AMD EPYC), summing to 3.1 min.", "r²SCAN DFPT permittivity and Born charges with their ground state (9 atoms, 105 k-points, further k-points of its own for the field's response): 19 s on 16 vCPUs (AMD EPYC).", "phono3py and FourPhonon, phonon Boltzmann transport with three-phonon scattering and randomly sampled four-phonon processes, after a fit of force constants to given forces (9 atoms, 1,100 three-phonon q-points): 4.8 min on 16 vCPUs (Intel Xeon).", "Together these used 7.4 vCPU-hours."]}}